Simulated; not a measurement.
{"formula": "TiO2", "space_group": "Pnma", "property": "Seebeck coefficient against doping and temperature", "of": {"carriers": "electrons"}, "method": {"name": "Boltzmann equation at a constant relaxation time, on r²SCAN's bands with spin–orbit coupling", "program": "The DFT code and BoltzTraP2 26.3.1", "known_error": "In our only tests with gaps over 1 eV in r²SCAN, on three oxides and TiCoSb, whose gaps reach 2.2 eV, it fell short of all 14 measured coefficients, typically by a third. Our checks add no k-points between the lines that a note describes, so a value can occasionally be off by several times what they show, above all where many bands cross near an edge, as in a supercell."}, "notes": ["Each mass is that of one parabolic band with as many electrons and the same conductivity or Seebeck coefficient.", "The values without an axis are for grains of all orientations side by side.", "While one sign of carrier conducts, the coefficient depends on how the relaxation time changes with energy, and not on its length. The second set of values has scattering in proportion to the density of states, which in doped crystals missed measurements by more, nearly always falling short, and sometimes had the wrong sign.", "Doping only moves the Fermi level in the static crystal's bands, which is crude at 10²¹ per cm³. Phonon drag and polarons are left out, and whether the crystal can be so doped or so heated isn't calculated.", "The remaining notes are on the crystal's structure and ground state.", "A crystal with this formula and space group has been made, but this one began from another, predicted structure, and needn't have the same arrangement of atoms.", "In a wide-gap oxide of Ti, V, Nb, Ta, Mo or W, the gap in r²SCAN is typically 0 to 15% below the measured edge of absorption, by our tests."], "caution": "Some of these results are doubtful; see the notes after them.", "values": {"net_doping_per_cm3": [1e+18, 1e+19, 1e+20, 1e+21], "seebeck_coefficient_microvolt_per_K": {"300 K": [-675, -477, -282, -105], "600 K": [-755, -557, -359, -169], "900 K": [-800, -601, -403, -209]}, "seebeck_coefficient_with_scattering_by_density_of_states_microvolt_per_K": {"300 K": [-627, -429, -240, -94], "600 K": [-719, -521, -324, -136], "900 K": [-758, -560, -362, -166]}, "seebeck_coefficient_by_axis_microvolt_per_K": {"a": {"300 K": [-683, -485, -289, -106], "600 K": [-762, -564, -366, -176], "900 K": [-808, -609, -412, -218]}, "b": {"300 K": [-668, -470, -276, -102], "600 K": [-744, -546, -348, -155], "900 K": [-780, -582, -384, -187]}, "c": {"300 K": [-676, -479, -290, -144], "600 K": [-828, -629, -433, -251], "900 K": [-894, -695, -497, -301]}}, "conductivity_over_relaxation_time_1e18_per_ohm_m_s": {"300 K": [0.011, 0.11, 1.1, 10], "600 K": [0.01, 0.1, 1.0, 10], "900 K": [0.0096, 0.096, 0.95, 9.2]}, "conductivity_over_relaxation_time_by_axis_1e18_per_ohm_m_s": {"a": {"300 K": [0.014, 0.14, 1.4, 14], "600 K": [0.014, 0.14, 1.4, 13], "900 K": [0.013, 0.13, 1.3, 13]}, "b": {"300 K": [0.019, 0.19, 1.8, 17], "600 K": [0.016, 0.16, 1.6, 15], "900 K": [0.014, 0.14, 1.4, 13]}, "c": {"300 K": [0.001, 0.01, 0.097, 1.0], "600 K": [0.0013, 0.013, 0.13, 1.5], "900 K": [0.0017, 0.017, 0.17, 1.9]}}, "fermi_level_above_the_conduction_band_bottom_eV": {"300 K": [-0.14, -0.08, -0.01, 0.08], "600 K": [-0.33, -0.21, -0.09, 0.06], "900 K": [-0.54, -0.36, -0.18, 0.02]}, "conductivity_mass_in_electron_masses": {"300 K": [2.5, 2.5, 2.5, 2.7], "600 K": [2.7, 2.7, 2.7, 2.8], "900 K": [2.9, 2.9, 3.0, 3.1]}, "seebeck_mass_in_electron_masses": {"300 K": [4.1, 4.1, 4.1, 3.8], "600 K": [3.8, 3.8, 3.8, 3.6], "900 K": [3.6, 3.6, 3.6, 3.5]}, "highest_power_factor_over_relaxation_time_1e10_W_per_m_K2_s": {"300 K": 13, "600 K": 29, "900 K": 40}, "doping_at_that_power_factor_per_cm3": {"300 K": 5e+20, "600 K": 1e+21, "900 K": 1e+21}, "seebeck_coefficient_at_that_power_factor_microvolt_per_K": {"300 K": -152, "600 K": -169, "900 K": -209}, "gap_of_these_bands_eV": 3.56}, "structure": {"cell": {"a": 5.843, "b": 3.721, "c": 9.038}, "sites": [["Ti", "4c", -0.0081, 0.25, 0.1356], ["O", "4c", 0.2224, 0.25, 0.2753], ["O", "4c", 0.4646, 0.25, 0.5831]], "relaxed_in": "r²SCAN", "starting_structure": "a calculated one from the Materials Project"}, "ground_state": {"method": "r²SCAN", "program": "dft", "energy_above_hull_meV_per_atom": 67, "magnetic_order": "none"}, "notes_on_the_results": {"notes": ["The bands have a gap of 3.56 eV, against a gap of 3.56 eV without spin–orbit coupling.", "Within 0.3 eV of their bottom, the conduction bands have minima at Γ (one valley), at the zone-boundary point k = (0, 0, 0.5) (one valley, 0.02 eV higher) and at the zone-boundary point k = (0, 0.5, 0.5) (one valley, shared by 2 bands, 0.22 eV higher). Here k is in the reciprocal axes of the conventional cell. Valleys with a barrier of under 15 meV between them count as one. Where two bands cross, the interpolation can make the crossing look like a valley.", "The sums count the calculated bands' states within 1.2 eV of the band edges, with BoltzTraP2's limit on the Fermi function's argument (fd._FD_XMAX) set to 60. For the second set, our script finds the mean squared velocity at each energy in bins of 0.005 meV, on up to eight randomly shifted k-meshes.", "BoltzTraP2 interpolated the bands from 504 k-points that symmetry leaves distinct, and misses further points near the edges by about 1 meV. The crystal's lattice planes lie up to 9.0 Å apart, so each k-point near a band edge was put on a line of 12 across the zone, at right angles to those planes. As a check, the sums were repeated with lines of half as many, and with a Fourier series that is smoother from one line to the next, each time with other random shifts. That changes the given tables of Seebeck coefficients and conductivities by 2% or less, with a coefficient's size taken as at least 86 μV/K and at most 500.", "The highest power factor is sought among the dopings of 10¹⁷ to 10²¹ per cm³ that give the coefficient the carriers' own sign, and leave the Fermi level within 0.5 eV of the gap. At 600 and 900 K it is still rising at one of those limits.", "The remaining notes are on the crystal's structure and ground state.", "The crystal lies 67 meV per atom above another structure of this formula, a measured one (COD 7206075) in space group I4_1/amd."]}, "run_times": {"this_property": ["r²SCAN+SOC single point with band energies, 2 runs (12 atoms, 48 k-points): 14 s (bands at 48 k-points) and 56 s (bands at 194 k-points) on 16 vCPUs (Intel Xeon).", "r²SCAN+SOC single point with band energies, 2 runs (12 atoms, 48 k-points, bands at 154 k-points): 91 s to 2.5 min each on 4 vCPUs (Intel Xeon).", "BoltzTraP2, band interpolation and Boltzmann transport, 3 runs (12 atoms, 18 bands): from 30 s (261 irreducible k-points) to 31 s (504 irreducible k-points) on 4 vCPUs (Intel Xeon), summing to 92 s.", "BoltzTraP2, band interpolation and search for valleys (12 atoms, 18 bands, 202 irreducible k-points): 3 s on 4 vCPUs (AMD EPYC).", "Together these used 41 vCPU-minutes."]}}